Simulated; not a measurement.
{"formula": "BaAg3", "space_group": "R-3m", "property": "orbital make-up of the electronic states", "method": {"name": "r²SCAN, with Löwdin's projections of the states", "program": "our DFT code", "known_error": "In our tests on 61 crystals, our DFT code and VASP agreed within 0.05 eV on a centre and 1 point on a share nine times in ten, but another choice of orbitals often changes a share by 10 to 60% of itself, and typically moves a centre by 0.1 eV, or by 0.3 for an early metal's d and 0.7 for a metal's p."}, "notes": ["Our DFT code projects the states on free atoms' orbitals, made orthogonal by Löwdin's method, and our own script averages over energy, so counts and shares are approximate.", "A shell's centre is the mean energy of the middle 80% of its filled states, over all its element's atoms, and its marks are the means around their 10% and 90% points. Its count includes its share of the bonds, so a formally empty shell has one too.", "Energies are from the Fermi level, and states are counted down to −12 eV, or −17 for Ba 5p. A shell may have gaps between its marks, so its centre is a mean and needn't be a level. Weight in a distant band can pull a mark far out, and the centre too.", "Densities of states are of both spins, and are converged to about 5%, except beside narrow peaks and in dips. Those at the Fermi level are averaged over about 0.1 eV, so beside a steep edge they take in its tail.", "The empty d shell of Ba is projected on for the shares, and not for the counts.", "The d shell of Ba is wide enough to take in part of the neighbours' states, so its weight at the Fermi level can be too high.", "These states are calculated without spin–orbit coupling, which would split Ba 5p."], "caution": "Some of these results are doubtful; see the notes after them.", "structure": {"cell": {"a": 4.766, "c": 16.696}, "sites": [["Ba", "3a", 0, 0, 0], ["Ag", "3b", 0, 0, 0.5], ["Ag", "6c", 0, 0, 0.1992]], "relaxed_in": "r²SCAN", "starting_structure": "a calculated one from the Alexandria database"}, "values": {"filled_shells": {"Ba 5p": {"electrons_per_atom": 6.0, "centre_eV": -14.19, "lower_mark_eV": -14.3, "upper_mark_eV": -14.1}, "Ag 4d": {"electrons_per_atom": 9.9, "centre_eV": -4.74, "lower_mark_eV": -5.9, "upper_mark_eV": -3.8}}, "states_at_the_fermi_level_per_eV_per_atom": 0.35, "mean_states_per_eV_per_atom_in_ranges_from_the_fermi_level": {"−1.5 to 0 eV": 0.36, "−0.3 to 0 eV": 0.39, "0 to 0.3 eV": 0.31, "0 to 1.5 eV": 0.6}, "shares_at_the_fermi_level_percent": {"Ba 5d": 44, "Ag 4d": 7, "the rest": 49}, "states_at_the_fermi_level_per_eV_per_atom_of_its_element": {"Ba 5d": 0.6, "Ag 4d": 0.033}}, "ground_state": {"method": "r²SCAN", "program": "our DFT code", "energy_above_hull_meV_per_atom": 28, "magnetic_order": "none"}, "notes_on_the_results": {"notes": ["Within 1.5 eV of the Fermi level the density of states, per eV and atom and averaged over about 0.1 eV, is highest (0.93) at +1.25 eV. Within 1.5 eV of the Fermi level it is lowest (0.26) at the lower end of that range.", "The rest of the states lies in shells that aren't named, such as most elements' outer s, or in no orbital, as between the atoms. At the Fermi level it is so large that the named shells are a poor description. Most metals' empty p shells aren't projected on, so their neighbours' counts and shares take in part of that weight."]}, "run_times": {"this_property": ["Our DFT code, r²SCAN single point with density of states, 2 runs (4 atoms, 9×9×9 k-mesh, 16×16×16 k-mesh for the density of states): 38 to 41 s each on 4 vCPUs (AMD EPYC).", "Of these, the runs added for the analysis of the shells (methods run: r²SCAN) used 2.7 vCPU-minutes.", "Of these, the runs added for the analysis of the Fermi level (methods run: r²SCAN) used 2.5 vCPU-minutes.", "A calculation may also rest on runs that weren't added for it."]}}